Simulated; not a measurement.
{"material": "amorphous Al₅₃Y₂₄Hf₂₃ oxide", "family": "amorphous high-κ oxides", "design": {"base": "Al", "second": "Hf", "second_percent": 23, "third": "Y", "third_percent": 24, "fourth": null, "fourth_percent": 0, "nitrogen": 0}, "nominal_atomic_percent": {"Al": 20.27, "Hf": 8.8, "O": 61.76, "Y": 9.18}, "method": "One cell of this glass, which learned potentials quenched from the melt and DFT then relaxed. One cell's values scatter about the glass's. Springs kept the hot anions from pairing. So fast a quench leaves more disorder than a real glass has, and the composition may really crystallise or unmix. VASP then calculated the cells in r²SCAN+rVV10 at one k-point, without spin. A cell counts as relaxed if no force is over 0.15 eV/Å. A learned potential proposes how the ions follow a strain or a field, and directions in which it slides are pinned. That can leave one cell's modulus a fifth too high. The moduli are Voigt's averages, an upper bound. Neighbours are counted within 1.32 times the cation's usual distance to its three nearest anions, and their means are over the cations. The mean bond length averages each kind of bond's median. The formation energy is from the elements' crystals and molecules, whose runs had their own cutoff and k-meshes, with no correction. The electrons' responses are plain r²SCAN's. The spectrum is of independent electrons on a finer mesh, with the empty bands raised by HSE06's shift. Tauc's line is fitted where α is 30,000 to 200,000 per cm, and no gap is given where it ends well below the cells' lowest transitions. The index is at 633 nm, from ε∞ in a finite field, with that spectrum's dispersion.", "check_against_measurements": {"summary": "Against measurements on dense films and bulk glasses of oxides and oxynitrides, this method's mean error, and its root-mean-square error in a change, were: density 1% low and 5% (45 cases); Young's modulus 18% low and 21% (29 cases); index 1% high and 3% (34 cases); dielectric constant κ 3% low and 37% (76 cases); Tauc gap 13% low and 23% (31 cases, and 1 with no value). Over amorphous materials of all sorts, they were 1% high and 2% for 50 bond lengths, and 1% high and 13% for 53 coordination numbers. No formation energy or thermal conductivity was compared.", "properties": {"density": {"bar": "met", "least_change_taken_as_resolved": "12%"}, "Young's modulus": {"bar": "missed, with an error in a change of 21% (23% among films), against a bar of 11% and 64% for predicting no change", "least_change_taken_as_resolved": "26%"}, "refractive index": {"bar": "missed, with an error in a change of 4.1% among films, against a bar of 3.5% and 19% for predicting no change", "least_change_taken_as_resolved": "7%"}, "dielectric constant κ": {"bar": "missed, with an error in a change of 37% (45% among films), against a bar of 15% and 90% for predicting no change", "least_change_taken_as_resolved": "57%"}, "Tauc gap": {"bar": "missed, with an error in a change of 23%, against a bar of 9% and 39% for predicting no change", "least_change_taken_as_resolved": "26%"}, "mean bond length": {"bar": "missed, with an error in a change of 2.7% among films, against a bar of 2% and 22% for predicting no change", "least_change_taken_as_resolved": "4%"}, "mean coordination number": {"bar": "missed, with an error in a change of 13% (15% among films), against a bar of 10% and 69% for predicting no change", "least_change_taken_as_resolved": "17%"}}}, "atoms_in_the_cell": {"Al": 21, "Hf": 9, "O": 63, "Y": 9}, "density_g_per_cm3": 5.336, "youngs_modulus_gpa": 127.57, "mean_coordination": 5.282, "mean_bond_length_angstrom": 2.015, "formation_energy_ev_per_atom": -3.509, "static_dielectric_constant": 12.422, "refractive_index": 1.851, "tauc_gap_ev": 5.649, "bulk_modulus_gpa": 126.557, "shear_modulus_gpa": 47.887, "electronic_dielectric_constant": 3.351, "hse06_gap_between_levels_at_gamma_ev": 5.345, "failures": [], "structure_from_the_learned_potential": {"cubic_cell_side_angstrom": 10.754, "positions_angstrom": {"Al": [[1.722, 7.242, 2.149], [2.034, 8.024, 9.808], [1.464, 10.619, 8.614], [5.878, 9.778, 4.327], [10.553, 6.526, 4.429], [10.041, 1.771, 4.722], [8.557, 4.487, 5.892], [7.145, 0.153, 7.045], [4.046, 3.963, 5.068], [7.801, 1.879, 9.955], [8.264, 6.097, 0.901], [3.523, 3.77, 8.025], [9.1, 9.81, 8.4], [9.969, 4.025, 10.518], [0.769, 3.869, 6.125], [6.352, 2.047, 5.548], [4.063, 9.987, 0.034], [2.789, 8.368, 4.769], [9.351, 0.899, 1.897], [1.167, 7.147, 6.716], [7.795, 7.059, 3.87]], "Hf": [[4.96, 1.329, 8.778], [1.566, 10.656, 2.822], [9.987, 1.838, 7.777], [10.18, 8.919, 0.663], [4.367, 1.695, 2.656], [4.134, 8.935, 7.327], [5.898, 6.053, 6.594], [1.659, 5.226, 9.595], [4.897, 3.748, 0.306]], "O": [[4.8, 2.354, 4.666], [0.303, 0.894, 1.402], [6.304, 6.462, 4.766], [7.72, 5.541, 7.089], [8.922, 5.456, 4.441], [2.475, 10.129, 7.202], [8.965, 8.792, 9.762], [8.045, 1.211, 0.767], [3.117, 0.267, 9.554], [0.926, 3.828, 0.248], [4.601, 4.539, 6.666], [1.776, 4.164, 7.895], [7.373, 6.429, 10.178], [2.972, 7.464, 6.353], [7.335, 6.125, 2.393], [5.522, 0.093, 2.932], [5.076, 8.592, 0.87], [8.981, 9.902, 1.868], [3.695, 2.809, 9.646], [9.201, 2.844, 9.503], [0.975, 8.035, 5.021], [1.014, 8.855, 1.999], [3.957, 4.915, 3.642], [10.576, 10.443, 7.716], [8.906, 1.879, 3.265], [8.093, 9.376, 7.025], [5.009, 5.588, 0.961], [5.525, 7.443, 7.882], [3.659, 8.581, 9.493], [2.0, 6.844, 0.393], [5.516, 10.321, 7.79], [0.805, 6.014, 3.004], [3.762, 2.123, 7.297], [0.81, 1.477, 9.056], [9.3, 7.857, 4.246], [3.345, 3.074, 1.425], [0.094, 0.257, 4.183], [2.678, 10.098, 4.367], [4.697, 8.941, 5.337], [5.87, 2.946, 1.973], [6.433, 1.852, 7.287], [0.982, 9.392, 9.955], [6.251, 2.729, 9.823], [6.736, 8.556, 3.367], [8.845, 4.413, 1.033], [3.195, 0.188, 1.421], [8.995, 1.112, 6.073], [3.827, 5.186, 9.336], [3.114, 7.617, 3.176], [0.594, 5.67, 5.849], [0.689, 1.962, 6.333], [9.787, 3.737, 6.883], [5.517, 0.238, 10.541], [9.648, 7.139, 1.035], [1.613, 6.949, 8.515], [0.012, 3.379, 4.36], [8.231, 0.622, 8.68], [6.613, 0.284, 5.302], [10.287, 7.809, 7.203], [2.388, 3.6, 5.314], [7.306, 3.463, 5.115], [2.444, 1.746, 3.414], [10.338, 5.419, 9.499]], "Y": [[1.764, 3.978, 3.15], [5.064, 6.705, 2.819], [1.982, 1.79, 0.078], [6.775, 9.984, 1.366], [2.591, 1.192, 5.714], [8.951, 6.765, 8.554], [9.955, 9.437, 5.614], [7.821, 3.765, 2.908], [5.218, 6.974, 10.068]]}}, "structure_relaxed_by_dft": {"cubic_cell_side_angstrom": 10.74, "positions_angstrom": {"Al": [[1.718, 7.231, 2.148], [2.034, 8.008, 9.802], [1.466, 10.606, 8.603], [5.864, 9.764, 4.31], [10.545, 6.522, 4.43], [10.029, 1.765, 4.733], [8.526, 4.493, 5.891], [7.162, 0.167, 7.016], [4.028, 3.957, 5.061], [7.796, 1.882, 9.951], [8.266, 6.091, 0.907], [3.504, 3.756, 8.012], [9.083, 9.799, 8.396], [9.964, 4.025, 10.507], [0.759, 3.87, 6.115], [6.335, 2.05, 5.537], [4.061, 9.977, 0.031], [2.81, 8.356, 4.771], [9.34, 0.891, 1.911], [1.178, 7.135, 6.714], [7.793, 7.051, 3.87]], "Hf": [[4.964, 1.327, 8.756], [1.571, 10.646, 2.814], [9.973, 1.838, 7.776], [10.169, 8.91, 0.665], [4.365, 1.704, 2.658], [4.138, 8.924, 7.33], [5.86, 6.047, 6.585], [1.655, 5.218, 9.584], [4.891, 3.747, 0.301]], "O": [[4.78, 2.344, 4.66], [0.3, 0.893, 1.403], [6.303, 6.465, 4.77], [7.68, 5.536, 7.088], [8.906, 5.468, 4.451], [2.461, 10.1, 7.188], [8.943, 8.796, 9.769], [8.046, 1.215, 0.773], [3.118, 0.263, 9.532], [0.928, 3.829, 0.262], [4.578, 4.523, 6.659], [1.756, 4.151, 7.878], [7.378, 6.432, 10.175], [2.991, 7.437, 6.355], [7.337, 6.116, 2.393], [5.507, 0.092, 2.919], [5.072, 8.587, 0.865], [8.972, 9.885, 1.879], [3.696, 2.799, 9.627], [9.197, 2.84, 9.492], [0.99, 8.025, 5.027], [1.021, 8.844, 1.993], [3.959, 4.899, 3.629], [10.561, 10.44, 7.725], [8.884, 1.861, 3.282], [8.087, 9.363, 7.019], [5.011, 5.586, 0.959], [5.533, 7.446, 7.88], [3.654, 8.571, 9.474], [2.012, 6.825, 0.396], [5.518, 10.311, 7.756], [0.801, 6.007, 3.003], [3.741, 2.11, 7.288], [0.826, 1.49, 9.029], [9.298, 7.858, 4.24], [3.344, 3.069, 1.418], [0.097, 0.255, 4.18], [2.68, 10.083, 4.356], [4.685, 8.923, 5.323], [5.873, 2.939, 1.964], [6.426, 1.861, 7.273], [0.986, 9.381, 9.95], [6.252, 2.731, 9.809], [6.734, 8.546, 3.361], [8.827, 4.399, 1.026], [3.193, 0.187, 1.411], [8.96, 1.099, 6.076], [3.822, 5.169, 9.318], [3.11, 7.599, 3.173], [0.594, 5.665, 5.848], [0.658, 1.954, 6.299], [9.76, 3.731, 6.867], [5.519, 0.238, 10.51], [9.658, 7.122, 1.036], [1.612, 6.938, 8.507], [10.739, 3.377, 4.342], [8.215, 0.629, 8.672], [6.59, 0.29, 5.285], [10.283, 7.803, 7.208], [2.372, 3.586, 5.303], [7.281, 3.467, 5.105], [2.433, 1.745, 3.399], [10.323, 5.414, 9.481]], "Y": [[1.742, 3.966, 3.126], [5.06, 6.698, 2.816], [1.986, 1.785, 0.076], [6.774, 9.972, 1.355], [2.576, 1.188, 5.693], [8.924, 6.758, 8.531], [9.957, 9.424, 5.613], [7.817, 3.752, 2.906], [5.225, 6.971, 10.062]]}}, "run_times": ["melt and quench on the learned potential PET-MAD-S 1.6 (with VASP's single points, to correct its pressure), 6 runs (102 atoms): 3,883 to 7,679 s each on 4 vCPUs (AMD EPYC, Intel Xeon).", "r²SCAN+rVV10 relaxation in VASP, 6 runs (102 atoms): 273 to 549 s each on 16 vCPUs (AMD EPYC, Intel Xeon).", "r²SCAN response to a field in VASP, 4 runs (102 atoms): 804 to 1,636 s each on 16 vCPUs (AMD EPYC).", "r²SCAN+rVV10 force constants in VASP, 4 runs (102 atoms): 471 to 1,044 s each on 16 vCPUs (AMD EPYC, Intel Xeon).", "r²SCAN+rVV10 elastic constants in VASP, 6 runs (102 atoms): 688 to 1,534 s each on 16 vCPUs (AMD EPYC, Intel Xeon).", "HSE06 levels in VASP, 4 runs (102 atoms): 142 to 356 s each on 16 vCPUs (AMD EPYC).", "r²SCAN optical spectrum in VASP, 4 runs (102 atoms): 452 to 703 s each on 16 vCPUs (AMD EPYC, Intel Xeon)."]}